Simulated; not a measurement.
{"stack_from_the_bottom_up": "WSi2(110) | about 7.5 O atoms per nm² | WSi2(110)", "subject": "The electrical resistance and the adhesion of a join that holds foreign atoms, such as an etch, a precursor or the air leaves, as at the floor of a via in a chip's wiring.", "series": ["Conductors on both sides of about 7.5 O atoms per nm² (what changes is the conductor)", "O between two crystals of WSi2(110) (what changes is its amount)", "About 7.5 foreign atoms per nm² between two crystals of WSi2(110) (what changes is their element)"], "method": {"structure": "Plane-wave PAW r²SCAN in our DFT code, at 0 K, with a smooth cutoff centred on 540 eV and no spin–orbit coupling. The slab has 122 atoms and 71 Å², with vacuum beyond it and a dipole correction. Its crystals share one plane lattice, at which each bulk was relaxed along the normal. Each lead's outer planes keep that bulk's spacing, and the upper ones move as one block. The rest was relaxed with 12 k-points in the plane and 0.2 eV of Gaussian smearing, without spin.", "search": "The learned potentials PET-MAD-XS and PET-MAD proposed forms, in 3,195 relaxations and short anneals. Those varied each crystal's translation and twin, the foreign atoms' places, those of a compound's unlike atoms, and the number of each lead's atoms at its face (by whole formula units), which come from or go to its bulk. The first, independent searches ended 0.04, 0.08, 0.16 and 0.30 J/m² over PET-MAD's lowest, and others went on from their forms, so a lower one may well exist. r²SCAN relaxed 12 forms, and the lowest that kept both leads' crystals whole is given, whose start PET-MAD had put 0.08 J/m² over its own. The faces, their orientation and the repeat were chosen, and the foreign atoms were kept at the join and from forming a gas's molecules, so their loss wasn't tried.", "resistance": "Landauer transmission at zero bias between two semi-infinite perfect crystals, from plane-wave PAW DFT in our DFT code, in r²SCAN, PBEsol, LAK (the meta-GGA of Lebeda, Aschebrock and Kümmel) and PBEsol+SOC (with spin–orbit coupling), all on one structure. The junction's potential comes from a slab of 242 atoms, with about 15 Å or more of each crystal, k-points that span 38 Å or more, a Gaussian smearing of 0.1 eV and no search for lower electronic states. Each crystal's potential comes from a bulk run of its own. The plane waves fade out smoothly around 540 eV in r²SCAN, 510 eV in PBEsol, 570 eV in LAK and 510 eV in PBEsol+SOC. The conductance per area, G, is averaged over the electrons' energies at 300 K, with the atoms at rest, and is summed over 805 inequivalent k-points in r²SCAN, which the program refined. With G₁ and G₂ the perfect crystals' ballistic conductances, the specific resistance is 1/G − (1/G₁ + 1/G₂)/2, a formula that takes the arriving electrons' directions to be randomised. 1 fΩ m² is 10⁻¹⁵ Ω m².", "adhesion": "The work of separation is the least that was found for a cut at the join, with the foreign atoms free to take any place on either face, so a fast crack may need more. The leads' atoms only relax after each such move, though that can rebuild a face. None comes from or goes to the bulk on parting, so the faces keep any vacancies of the join. The potentials relaxed 689 partings, and r²SCAN their best 6. Those came from two independent searches, whose works differed by 0.16 J/m² (7.6%). They tried other places for the foreign atoms only in cuts that ran among them or within about a plane of the nearest, though then from any depth, and only relaxed the other cuts. Each half keeps the stack's plane lattice, and was shaken and relaxed by r²SCAN, with no other search for reconstructions. The energies are single points with 28 k-points and 0.15 eV of smearing, extrapolated to none, each with a search for lower electronic states, which tries other magnetic orders in r²SCAN only. PBEsol and RPBE use r²SCAN's structures, scaled evenly to their own mean volume of the two leads."}, "checks_and_errors": {"resistance": "This method missed its lab check. On sharp joins of 27 pairs of elemental metals, the main method differed from the resistances measured in cold, mostly sputtered multilayers by a factor of 1.8 on average, with 16 too high, and several off by over threefold. A magnet counted by a quarter of the sum of its two spins' resistances. Without the 4 pairs that mix most in those samples the mean factor was 1.6. Where two pairs' measurements differ by over 75%, it ordered them rightly 83% of the time. Through a layer of h-BN it was many orders of magnitude under the one measurement, whose transferred sheet may not have been in clean contact. We found no usable measurement for a conducting liner, a residue or a compound's join. As a second code, SIESTA with TBtrans repeated 88 of our smaller junctions in PBEsol, on the same structures and by the same formula. Of those, 53 had a liner or residue, and 81 were drawn at random. It gave no result on 2 more. It hadn't finished 2 more. Our DFT code's whole resistance differed from SIESTA's by a median 1.9%, and by at most 17%.", "adhesion": "Works of adhesion missed our lab check, on 12 similar pairs, nearly all with Cu. Clean cells at 0 K differed from the measurements, most of which were made hot, by 99% of their size on average (10 too high).", "our_tests_of_these_stacks": "In 12 stacks, longer leads with refined k-points moved the resistance by under 4%, but by 9% through graphene. In eight, denser k-points moved the work by under 1%. The structure is far less sure. Nearly tied forms have differed twofold in resistance. In ten such joins a repeat of 1.6 to 2 times the area, with nearly the same amount, changed the resistance by a median 11% and by up to 33%. It changed the work by a median 11% and by up to 43%, except that the weakest join's doubled. Those changes include any misses of the searches. In 12 drawn at random, a search of twice the effort from another seed ended over 0.01 J/m² lower twice and higher twice, by up to 0.09 J/m² (about 4% of a typical work). ", "limits": "A join with foreign atoms is in the lowest form that was found with the conductors' faces free to rearrange, and not as a process would leave it. Leads of one conductor are aligned or twinned, so their clean join has no ordinary grain boundary and little or no resistance, whereas two conductors' has its own. The repeat is too small for wide islands. Semilocal functionals can make an oxide or a halide conduct too well."}, "layers_in_r²SCAN": {"lower WSi2": {"crystal": "C11b", "surface_cells": 4, "principal_strains_in_the_plane_percent": [0.0, 0.0], "strain_along_the_normal_percent": 0.0}, "O": {"atoms": {"O": 5}, "atoms_per_nm2": 7.1, "range_of_their_heights_A": 0.51}, "upper WSi2": {"crystal": "C11b", "surface_cells": 4, "principal_strains_in_the_plane_percent": [0.0, 0.0], "strain_along_the_normal_percent": 0.0, "least_angle_between_its_closest_rows_and_those_of_the_crystal_below_deg": 0}, "the_conductor's_atoms_at_the_join_beyond_two_perfect_faces": -3}, "resistance": {"by_method": {"r²SCAN": {"specific_resistance_fOhm_m2": 12.0, "conductance_per_fOhm_m2": 0.05099, "perfect_crystal's_ballistic_conductance_per_fOhm_m2": 0.132, "percent_of_channels_reflected": 61.3, "program's_estimate_of_the_k_sum's_error_in_the_conductance_percent": 1.0}, "PBEsol": {"specific_resistance_fOhm_m2": 11.5, "conductance_per_fOhm_m2": 0.05334, "perfect_crystal's_ballistic_conductance_per_fOhm_m2": 0.137, "percent_of_channels_reflected": 61.2, "program's_estimate_of_the_k_sum's_error_in_the_conductance_percent": 1.0}, "LAK": {"specific_resistance_fOhm_m2": 12.1, "conductance_per_fOhm_m2": 0.05026, "perfect_crystal's_ballistic_conductance_per_fOhm_m2": 0.129, "percent_of_channels_reflected": 61.1, "program's_estimate_of_the_k_sum's_error_in_the_conductance_percent": 0.9}, "PBEsol+SOC": {"specific_resistance_fOhm_m2": 11.1, "conductance_per_fOhm_m2": 0.05383, "perfect_crystal's_ballistic_conductance_per_fOhm_m2": 0.133, "percent_of_channels_reflected": 59.5, "change_in_the_resistance_on_every_other_k_point_percent": -12.5}}, "range_across_methods_as_percent_of_their_mean": 9.4, "what_it_adds_to_a_via_of_10_by_10_nm_in_r²SCAN_ohm": 120}, "adhesion": {"the weakest cut": {"work_of_separation_J_m2": {"r²SCAN": 2.12, "PBEsol": 2.39, "RPBE": 1.55}, "O_atoms_on_each_half": {"lower": 0, "upper": 5}, "outer_layers_of_each_relaxed_half_ending_at_its_face": {"lower": "8 Si + 4 W / 8 Si + 4 W", "upper": "8 Si + 4 W / 6 Si + 5 O + 3 W (over 1.5 Å)"}, "work_functions_of_the_parted_faces_in_r²SCAN_eV": {"lower half": 4.27, "upper half": 5.2}}}, "the_last_work_in_two_codes_by_r²SCAN_on_the_relaxation's_k_points_J_m2": {"VASP": 2.14, "our DFT code": 2.13}, "other_low_forms": [{"r²SCAN_energy_over_the_given_form_J_m2": 0.107, "the_conductor's_atoms_at_the_join_beyond_two_perfect_faces": 9, "r²SCAN_specific_resistance_fOhm_m2": 19.9, "doubts": ["Some of these results are doubtful; see the notes after them."], "notes_on_the_results": {"doubts": ["In r²SCAN: a crystal has few channels. "]}}, {"r²SCAN_energy_over_the_given_form_J_m2": 0.114, "the_conductor's_atoms_at_the_join_beyond_two_perfect_faces": -6, "r²SCAN_specific_resistance_fOhm_m2": 15.1, "doubts": ["Some of these results are doubtful; see the notes after them."], "notes_on_the_results": {"doubts": ["In r²SCAN: a crystal has few channels. "]}}], "with_copper_for_comparison": {"Cu(111) | about 7.5 O atoms per nm² | Cu(111)": {"specific_resistance_fOhm_m2": {"r²SCAN": 1.27, "PBEsol": 1.19, "LAK": 1.32}, "work_of_separation_J_m2": {"r²SCAN": 1.55, "PBEsol": 1.49, "RPBE": 0.67}}}, "bonds_and_charges_in_r²SCAN": {"O": {"its_atoms": {"O": {"atoms": 5, "mean_bader_charge_e": -1.64}}, "their_neighbours": {"O-O": {"shortest_A": 2.41}, "O-Si": {"shortest_A": 1.63, "within_2.12_A": {"for_each_atom": 2.0, "mean_A": 1.72}}, "O-W": {"shortest_A": 2.01, "within_2.53_A": {"for_each_atom": 0.6, "mean_A": 2.04}}}, "the_leads'_atoms_within_its_range_of_heights": {"Si": {"atoms": 1, "mean_bader_charge_e": 0.79}, "W": {"atoms": 1, "mean_bader_charge_e": 0.76}}, "the_leads'_atoms_that_it_touches_beyond_that_range": {"Si": {"atoms": 6, "mean_bader_charge_e": 0.98}, "W": {"atoms": 2, "mean_bader_charge_e": 0.44}}}, "the leads' deeper relaxed planes": {"lower WSi2": {"Si": {"atoms": 15, "mean_bader_charge_e": -0.06}, "W": {"atoms": 6, "mean_bader_charge_e": 0.12}}, "upper WSi2": {"W": {"atoms": 8, "mean_bader_charge_e": 0.11}, "Si": {"atoms": 16, "mean_bader_charge_e": -0.05}}}, "net_bader_charge_e_per_nm2": {"O": -11.5}}, "notes": ["From the bottom up, the repeat's layers of atoms around the O are 8 Si + 4 W / 8 Si + 4 W / 6 Si + 5 O + 3 W (over 1.0 Å) / 8 Si + 4 W, with 2.3, 2.4 and 2.5 Å between their mean heights. The plane there that the fewest bonds between the leads' atoms cross has 44% as many as in the lower crystal, counting a bond as fading from 2.69 to 3.0 Å.", "In r²SCAN, PBEsol, LAK and PBEsol+SOC: a crystal has few channels. ", "In PBEsol+SOC: the sum over k-points may be over 5% off."], "structure": {"about": "The relaxed slab. Its first 24 atoms and its next 24 are perfect crystal, which the lower and the upper lead continue.", "cell_A": [[9.0292, 0.0, 0.0], [4.4599, 7.8509, 0.0], [0.0, 0.0, 37.0]], "atoms_A": [["Si", 2.258, 1.314, 8.771], ["Si", 9.003, 5.24, 8.771], ["Si", 6.773, 1.314, 8.771], ["Si", 4.488, 5.24, 8.771], ["Si", 9.001, 2.611, 8.771], ["Si", 6.716, 6.536, 8.771], ["Si", 4.486, 2.611, 8.771], ["Si", 11.231, 6.536, 8.771], ["W", 0.0, 0.0, 8.771], ["W", 6.745, 3.925, 8.771], ["W", 4.515, 0.0, 8.771], ["W", 2.23, 3.925, 8.771], ["Si", 7.861, 7.203, 6.5], ["Si", 10.145, 3.277, 6.5], ["Si", 12.375, 7.203, 6.5], ["Si", 5.631, 3.277, 6.5], ["Si", 1.114, 0.648, 6.5], ["Si", 7.858, 4.574, 6.5], ["Si", 5.629, 0.648, 6.5], ["Si", 3.344, 4.574, 6.5], ["W", 5.602, 5.888, 6.5], ["W", 7.887, 1.963, 6.5], ["W", 10.117, 5.888, 6.5], ["W", 3.372, 1.963, 6.5], ["W", 5.714, 5.76, 24.971], ["W", 7.999, 1.834, 24.971], ["W", 10.229, 5.76, 24.971], ["W", 3.484, 1.834, 24.971], ["Si", 5.743, 3.149, 24.971], ["Si", 12.487, 7.074, 24.971], ["Si", 10.257, 3.149, 24.971], ["Si", 7.973, 7.074, 24.971], ["Si", 3.456, 4.445, 24.971], ["Si", 5.741, 0.52, 24.971], ["Si", 7.971, 4.445, 24.971], ["Si", 1.226, 0.52, 24.971], ["W", 6.857, 3.797, 27.242], ["W", 4.572, 7.723, 27.242], ["W", 2.342, 3.797, 27.242], ["W", 9.087, 7.723, 27.242], ["Si", 6.885, 1.186, 27.242], ["Si", 4.6, 5.112, 27.242], ["Si", 2.371, 1.186, 27.242], ["Si", 9.115, 5.112, 27.242], ["Si", 4.598, 2.483, 27.242], ["Si", 11.343, 6.408, 27.242], ["Si", 9.113, 2.483, 27.242], ["Si", 6.828, 6.408, 27.242], ["Si", 8.195, 7.368, 15.709], ["Si", 10.438, 2.997, 15.657], ["Si", 5.969, 2.589, 16.048], ["Si", 5.172, 6.818, 16.176], ["Si", 8.081, 4.15, 16.095], ["Si", 3.267, 4.488, 15.731], ["W", 6.926, 0.22, 15.57], ["W", 10.082, 5.716, 15.741], ["W", 3.57, 1.978, 15.726], ["Si", 8.956, 5.196, 13.446], ["Si", 2.252, 1.262, 13.482], ["Si", 4.54, 5.257, 13.252], ["Si", 6.733, 1.421, 13.364], ["Si", 6.675, 6.537, 13.379], ["Si", 8.996, 2.608, 13.236], ["Si", 11.25, 6.468, 13.419], ["Si", 4.526, 2.62, 13.412], ["W", 6.737, 3.955, 13.092], ["W", 8.994, 0.004, 13.172], ["W", 2.248, 3.918, 13.374], ["W", 9.007, 7.833, 13.36], ["Si", 10.153, 3.273, 11.069], ["Si", 7.867, 7.197, 11.105], ["Si", 5.603, 3.262, 11.006], ["Si", 12.345, 7.187, 11.029], ["Si", 7.883, 4.602, 11.01], ["Si", 1.138, 0.654, 11.046], ["Si", 3.347, 4.569, 11.067], ["Si", 5.635, 0.642, 11.095], ["W", 7.882, 1.95, 11.0], ["W", 5.594, 5.897, 10.965], ["W", 3.37, 1.956, 11.059], ["W", 10.123, 5.879, 11.046], ["W", 6.866, 3.807, 18.311], ["W", 4.574, 7.693, 18.318], ["W", 2.346, 3.812, 18.081], ["W", 9.08, 7.721, 18.072], ["Si", 6.924, 1.218, 18.019], ["Si", 4.634, 5.081, 18.271], ["Si", 2.3, 1.169, 17.885], ["Si", 9.115, 5.127, 18.125], ["Si", 4.581, 2.507, 18.11], ["Si", 11.374, 6.424, 17.964], ["Si", 9.121, 2.441, 18.241], ["Si", 6.845, 6.374, 18.284], ["W", 7.992, 1.84, 20.461], ["W", 5.717, 5.759, 20.487], ["W", 3.481, 1.836, 20.426], ["W", 10.237, 5.763, 20.437], ["Si", 12.458, 7.065, 20.442], ["Si", 5.721, 3.127, 20.455], ["Si", 7.994, 7.095, 20.406], ["Si", 10.267, 3.149, 20.409], ["Si", 5.748, 0.52, 20.359], ["Si", 3.441, 4.446, 20.419], ["Si", 1.251, 0.537, 20.431], ["Si", 7.995, 4.457, 20.46], ["W", 4.573, 7.723, 22.717], ["W", 6.857, 3.797, 22.721], ["W", 9.089, 7.725, 22.706], ["W", 2.342, 3.796, 22.71], ["Si", 4.593, 5.106, 22.711], ["Si", 6.878, 1.183, 22.702], ["Si", 9.119, 5.114, 22.694], ["Si", 2.37, 1.186, 22.698], ["Si", 11.344, 6.412, 22.699], ["Si", 4.597, 2.478, 22.684], ["Si", 6.838, 6.414, 22.708], ["Si", 9.117, 2.484, 22.692], ["O", 4.638, 5.361, 15.61], ["O", 8.891, 0.013, 15.219], ["O", 6.708, 3.88, 15.168], ["O", 6.662, 6.663, 15.443], ["O", 8.828, 2.636, 15.675]]}, "run_times": ["r²SCAN relaxation of a bulk crystal, in our DFT code (3 atoms): 33 s on 16 vCPUs (Intel Xeon).", "r²SCAN relaxation of the bulk crystals on their common plane lattice, in our DFT code (3 atoms): 32 s on 16 vCPUs (Intel Xeon 6975P-C).", "search for the stack's forms with the learned potentials PET-MAD-XS and PET-MAD, 10 runs (119 to 134 atoms): 1,148 to 7,130 s each on 16 vCPUs (AMD EPYC).", "r²SCAN relaxation of the stack, in our DFT code, 12 runs (119 to 134 atoms): 248 to 1,045 s each on 16 vCPUs (AMD EPYC, AMD EPYC 9755, Intel Xeon, Intel Xeon 6975P-C, Intel Xeon Platinum 8375C).", "r²SCAN single point of a strained bulk crystal, in our DFT code (3 atoms): 40 s on 16 vCPUs (Intel Xeon).", "r²SCAN single point, in our DFT code, 3 runs (119 to 134 atoms): 56 to 67 s each on one H100.", "search for the weakest cut with the learned potentials PET-MAD-XS and PET-MAD, 2 runs (122 atoms): 371 to 482 s each on 16 vCPUs (AMD EPYC).", "r²SCAN relaxation of one of the parted halves, in our DFT code, 12 runs (48 to 74 atoms): 55 to 275 s each on 16 vCPUs (AMD EPYC, Intel Xeon).", "r²SCAN single point, in our DFT code, 2 runs (48 to 74 atoms): 534 to 2,103 s each on 16 vCPUs (AMD EPYC, Intel Xeon).", "PBEsol relaxation of a bulk crystal, in our DFT code (3 atoms): 25 s on 16 vCPUs (Intel Xeon 6975P-C).", "PBEsol single point, in our DFT code, 2 runs (48 to 74 atoms): 368 to 567 s each on 16 vCPUs (Intel Xeon).", "RPBE relaxation of a bulk crystal, in our DFT code (3 atoms): 28 s on 16 vCPUs (Intel Xeon 6975P-C).", "RPBE single point, in our DFT code, 2 runs (48 to 74 atoms): 198 to 724 s each on 16 vCPUs (AMD EPYC).", "PBEsol single point, in our DFT code (122 atoms): 28 s on one H100.", "RPBE single point, in our DFT code (122 atoms): 32 s on one H100.", "r²SCAN transmission in our DFT code, 6 runs (239 to 254 atoms): 104 to 670 s each on one H100.", "PBEsol transmission in our DFT code, 2 runs (242 atoms): 92 to 536 s each on one H100.", "LAK transmission in our DFT code, 2 runs (242 atoms): 103 to 847 s each on one H100.", "PBEsol+SOC transmission in our DFT code (242 atoms): 880 s on one H100.", "transmission in our DFT code, with no result as it passed its time limit: 7,204 s on one H100.", "PBEsol+SOC transmission in our DFT code, in which at least one calculation stopped for want of memory: 134 s on 32 vCPUs (AMD EPYC)."]}